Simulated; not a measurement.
{"formula": "C13H17N3O4", "space_group": "P-1", "property": "spin–orbit splittings at the band edges", "method": {"name": "r²SCAN with spin–orbit coupling", "program": "dft", "known_error": "In our tests on 11 semiconductors with no atom heavier than tellurium, r²SCAN's split-off energies were typically 5% under the measured ones (in Carrier and Wei, arXiv:cond-mat/0403409), while its gaps are usually too narrow, and its spin splittings have had only one test against measurement (Sakano et al., arXiv:1205.3005)."}, "notes": ["The bands, and so the gap, were made self-consistent with spin–orbit coupling, with no atom moved.", "The crystal has an inversion, which with time reversal keeps every level twofold, so no band's spins are split.", "The remaining notes are on the crystal's structure and ground state.", "In a crystal of molecules, the gap in r²SCAN+rVV10 was typically 35 to 45% narrower than by G₀W₀ in our tests."], "values": {"r²SCAN_gap_without_the_coupling_eV": 2.29, "r²SCAN_gap_with_the_coupling_eV": 2.29, "valence_top_at": "Γ", "conduction_bottom_at": "Γ", "valence_spin_splitting_meV": 0, "valence_spin_splitting_coefficient_α_eV_Å": 0, "conduction_spin_splitting_meV": 0, "conduction_spin_splitting_coefficient_α_eV_Å": 0}, "structure": {"cell": {"a": 8.004, "b": 9.789, "c": 10.214, "alpha": 116.79, "beta": 111.1, "gamma": 92.03}, "sites": [["C", "2i", 0.0054, 0.1941, 0.4605], ["C", "2i", 0.0293, 0.7625, 0.3047], ["C", "2i", 0.0672, 0.177, 0.6085], ["C", "2i", 0.1076, 0.2795, 0.3019], ["C", "2i", 0.1395, 0.7071, 0.5267], ["C", "2i", 0.1619, 0.6892, 0.3766], ["C", "2i", 0.2706, 0.8918, 0.083], ["C", "2i", 0.3183, 0.7668, 0.6726], ["C", "2i", 0.3229, 0.1963, 0.4753], ["C", "2i", 0.3369, 0.1222, 0.0614], ["C", "2i", 0.3712, 0.6788, 0.75], ["C", "2i", 0.3933, 0.3491, 0.0329], ["C", "2i", 0.4306, 0.913, 0.7278], ["H", "2i", -0.0068, 0.3368, 0.2896], ["H", "2i", 0.0131, 0.7649, 0.196], ["H", "2i", 0.0529, 0.9203, 0.6507], ["H", "2i", 0.0632, 0.1599, 0.2], ["H", "2i", 0.0788, 0.5882, 0.4939], ["H", "2i", 0.1361, 0.9138, 0.0772], ["H", "2i", 0.1752, 0.1171, 0.6354], ["H", "2i", 0.2239, 0.3484, 0.3092], ["H", "2i", 0.2121, 0.3891, 0.553], ["H", "2i", 0.2527, 0.8026, 0.963], ["H", "2i", 0.2753, 0.0711, 0.3869], ["H", "2i", 0.2699, 0.386, 0.044], ["H", "2i", 0.3308, 0.8506, 0.1682], ["H", "2i", 0.3637, 0.2752, 0.9057], ["H", "2i", 0.3816, 0.2123, 0.5965], ["H", "2i", 0.4273, 0.2532, 0.4595], ["H", "2i", 0.4963, 0.548, 0.9107], ["O", "2i", 0.1839, 0.0769, 0.9477], ["O", "2i", 0.268, 0.621, 0.3263], ["O", "2i", 0.2726, 0.5519, 0.7128], ["O", "2i", 0.3881, 0.9967, 0.6644], ["N", "2i", 0.1654, 0.2724, 0.4538], ["N", "2i", 0.3972, 0.0372, 0.1387], ["N", "2i", 0.4555, 0.2614, 0.1178]], "relaxed_in": "r²SCAN+rVV10", "starting_structure": "a measured one from the Crystallography Open Database"}, "ground_state": {"method": "r²SCAN+rVV10", "program": "dft", "energy_above_hull_meV_per_atom": 185, "magnetic_order": "none"}, "notes_on_the_results": {"notes": ["Without the coupling, neither edge is a threefold level that lies clear of the other bands, so no split-off energy is given.", "The remaining notes are on the crystal's structure and ground state.", "Its volume ends 5% smaller than in the measured structure from which it began. The calculation leaves out thermal and zero-point expansion."]}, "run_times": {"this_property": ["r²SCAN single point, 2 runs (74 atoms): 12 s (3×3×3 k-mesh) and 38 s (64 k-points) on 16 vCPUs.", "r²SCAN single point with band energies, 2 runs (74 atoms, 3×3×3 k-mesh): 11 s (bands at 7 k-points) and 22 s (bands at 68 k-points) on 16 vCPUs.", "r²SCAN+SOC single point with band energies (74 atoms, 3×3×3 k-mesh, with a search for the band edges over many further k-points): 36 s on 16 vCPUs (AMD EPYC).", "Together these used 32 vCPU-minutes."]}}